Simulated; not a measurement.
{"formula": "Ni3Se4O10Cl2", "space_group": "C2/m", "property": "surface energy and band edges", "of": {"face": "(0 1 0)", "termination": "half a plane of NiCl2, with 3 O at 1.53 Å beneath it as cut"}, "method": {"name": "r²SCAN+U (U = 2.4 eV on Ni) on a slab, with HSE06 for the band edges that are marked so", "program": "dft", "known_error": "Magnets with a gap are untested, and on ten faces of other crystals ionisation energies were on average 0.8 eV too low in r²SCAN and 0.4 eV off in HSE06, and up to 1.7 and 1.1 too low. No slab in those tests had a U."}, "notes": ["The slab was started in the crystal's magnetic order, and no other was tried at the face.", "The band edges are the crystal's own, and leave out the face's states in the gap.", "The moments are sizes, for each element's outermost atoms, however deep those lie. Each is within a sphere whose radius is about 0.4 of its atom's shortest bond, so a change in that bond at the face changes the value by that alone.", "The cut leaves half of one plane on each side, and a face that ends in a whole plane can have very different values.", "The cut breaks 5.0 Ni–Cl (2.46 Å) and 5.0 Ni–O (2.09 Å) bonds per nm², for the two new faces together.", "With a U, the d or f electrons at a face may have several states, and no other was sought.", "The slab is bare and stoichiometric. A learned potential (PET-OMat) chose its cut and starting positions, from which r²SCAN+U relaxed it, with its middle held. A reconstruction may have been missed.", "The remaining notes are on the crystal's structure and ground state.", "In our tests on oxides of divalent Mn or Ni, the gap in r²SCAN with a U was mostly too narrow, by up to 1.8 eV.", "r²SCAN+U can choose the wrong magnetic order, or give one to a crystal that really has none."], "values": {"surface_energy_J_per_m2": 0.38, "ionisation_energy_eV": 7.04, "electron_affinity_eV": 3.56, "ionisation_energy_hse06_eV": 7.62, "electron_affinity_hse06_eV": 3.09, "gap_at_face_eV": 2.95, "empty_surface_states_below_conduction_bottom_eV": 0.53, "tensile_surface_stress_averaged_over_directions_N_per_m": -0.2, "outer_atoms_move_out_from_slab_middle_A": {"Ni": -0.3, "Cl": 0.13}, "moment_within_spheres_of_topmost_atoms_μB": {"Ni": 1.63}, "their_moment_within_spheres_in_the_crystal_μB": {"Ni": 1.7}}, "structure": {"cell": {"a": 7.263, "b": 13.847, "c": 5.771, "beta": 106.79}, "sites": [["Ni", "2a", 0, 0, 0], ["Ni", "4h", 0, 0.1272, 0.5], ["Se", "8j", 0.1517, 0.338, 0.7769], ["Cl", "4i", 0.2031, 0, 0.7438], ["O", "4h", 0, 0.3879, 0.5], ["O", "8j", 0.1405, 0.1095, 0.2345], ["O", "8j", 0.1854, 0.2236, 0.7109]], "relaxed_in": "r²SCAN+U (U = 2.4 eV on Ni)", "starting_structure": "a calculated one from the Materials Project", "slab": {"atoms": 114, "thickness_A": 20.8, "surface_cell": {"a": 7.26, "b": 11.54, "gamma": 73.2}}}, "ground_state": {"method": "r²SCAN+U", "program": "dft", "energy_above_hull_meV_per_atom": 0, "magnetic_order": "ferrimagnetic"}, "notes_on_the_results": {"notes": ["Another cut of this face gives 0.41 J/m², as the mean of its two sides."]}, "run_times": {"this_property": ["The learned potential PET-OMat, first guess at the structure, which DFT may not use (19 atoms): 9 s on 4 vCPUs (Intel Xeon).", "The learned potential PET-OMat, screening and relaxations of candidate slabs, 3 runs (at most 96 atoms): from 2.2 min (1 face) to 7.9 min (14 faces) on 16 vCPUs (AMD EPYC), summing to 14 min.", "r²SCAN+U relaxation in a fixed cell, 8 runs (spin-polarised, cell with vacuum): from 55 s (38 atoms, 9 k-points, 5 steps) to 2.8 min (114 atoms, 6 k-points, 5 steps) on 16 vCPUs (AMD EPYC), summing to 13 min.", "r²SCAN+U single point, 16 runs (spin-polarised): from 12 s (19 atoms, 54 k-points) to 1.8 min (95 atoms, 9 k-points, cell with vacuum) on 16 vCPUs (AMD EPYC), summing to 13 min.", "r²SCAN+U single point (19 atoms, 48 k-points, spin-polarised): 32 s on 4 vCPUs (AMD EPYC).", "r²SCAN+U single point with band energies, 4 runs (spin-polarised, cell with vacuum): from 2.0 min (95 atoms, 9 k-points, bands at 17 k-points) to 4.5 min (114 atoms, 6 k-points, bands at 17 k-points) on 16 vCPUs (AMD EPYC), summing to 12 min.", "r²SCAN+U single point with band energies, 2 runs (19 atoms, 24 k-points, bands at 1 k-point, spin-polarised): 17 to 19 s each on 4 vCPUs (AMD EPYC).", "HSE06 single point with band energies (19 atoms, 24 k-points, bands at 7 k-points, spin-polarised): 65 s on 16 vCPUs (AMD EPYC).", "HSE06 single point, 4 runs (spin-polarised, cell with vacuum): from 2.6 min (38 atoms, 6 k-points) to 8.3 min (76 atoms, 4 k-points) on 16 vCPUs (AMD EPYC), summing to 17 min.", "Together these used 19 vCPU-hours.", "These runs were for 4 cuts of its faces together."]}}